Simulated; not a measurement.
{"formula": "UTl3", "space_group": "Pm-3m", "property": "electric field gradients and quadrupole couplings", "method": {"name": "r²SCAN", "program": "dft", "known_error": "In our tests on 74 crystals, none a known magnet or with a U, 83 quadrupole couplings lay typically 10% from the measured ones, but small ones can be far off, and in four salts with nearly degenerate d orbitals Fe's Mössbauer splittings were mostly 1.6 to 3 times too large."}, "notes": ["The gradients are for atoms at rest. Vzz is the tensor's principal value of largest size.", "Spin–orbit coupling is left out, which can move the gradients at and beside U and Tl. In our tests it moved some heavy elements' by next to nothing, and Bi's in Bi₂Se₃ by over half.", "We haven't compared a gradient at Tl with measurement, so the known error doesn't cover it.", "The remaining notes are on the crystal's structure and ground state.", "A partly filled 5f shell has several states in r²SCAN, and a calculation can end in one that is up to 0.1 eV per atom above the lowest, with another gap and another ranking of the magnetic orders. In our tests, r²SCAN's volumes for metals with moments on uranium ran from 4% too small to 7% too large.", "DFT can miss strong correlation in the 5f bands of uranium, so the real states at the Fermi level may be quite different.", "r²SCAN can give a metal moments that are too large, or that the real one lacks, and can choose the wrong order."], "caution": "The crystal's structure or ground state is in some doubt; see the notes after the results.", "values": {"sites": {"U": {"Vzz_1e21_V_per_m2": null}, "Tl": {"Vzz_1e21_V_per_m2": 34.8, "asymmetry": 0.01, "Vzz_axis": "along ⟨100⟩"}}}, "structure": {"cell": {"a": 4.758}, "sites": [["U", "1a", 0, 0, 0], ["Tl", "3c", 0, 0.5, 0.5]], "relaxed_in": "r²SCAN", "starting_structure": "a measured one from the Crystallography Open Database"}, "ground_state": {"method": "r²SCAN", "program": "dft", "energy_above_hull_meV_per_atom": 0, "magnetic_order": "antiferromagnetic"}, "notes_on_the_results": {"notes": ["In 10²¹ V/m², Vzz comes out as −0.38 (asymmetry 0.00) at U. That isn't given as a value, since the f shell may be partly filled, and this calculation can't be relied on for which of its orbitals are filled.", "Among the atoms of Tl, Vzz lies along 3 different directions.", "By Löwdin's projections, Tl's p orbital along the axis of Vzz holds 0.48 electrons, and the two across it 0.66 each on average. These counts move charge from anions to cations, so they compare only between sites with like neighbours, and to about 0.03 electron. In our tests an imbalance of under 0.2 electron followed the gradient poorly.", "The gradients are those of the magnetic state, whose order, uneven filling of the orbitals or slight distortion can give a site a gradient or an asymmetry that the structure's symmetry forbids. Where it makes a site's atoms differ, the largest is given. Vzz runs from +32.7 to +34.8 at Tl.", "The remaining notes are on the crystal's structure and ground state.", "The ground state's moments on uranium are the spins alone, without the orbital moments that spin–orbit coupling brings. The real moments on uranium, and their order, may be quite different, and in many such metals they vanish."]}, "run_times": {"this_property": ["r²SCAN single point with electric field gradients, 2 runs (8 atoms, spin-polarised): 33 s (882 k-points) and 48 s (1,782 k-points) on 16 vCPUs (AMD EPYC).", "r²SCAN single point (8 atoms, 1,024 k-points, spin-polarised): 40 s on 16 vCPUs (AMD EPYC).", "Together these used 32 vCPU-minutes."]}}